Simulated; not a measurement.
{"formula": "FeF2", "space_group": "Pbcn", "property": "dielectric response", "method": {"name": "r²SCAN+U (U = 2.5 eV on Fe) finite displacements for the vibrations and the Born charges, by forces and Berry phases, and HSE06 perturbation theory for the electronic permittivity, at 0 K, in its magnetic order", "program": "dft", "known_error": "In our tests of this method on magnetic insulators in which HSE06 gave a value, most of them with a U, the electronic permittivity was typically 5% from the measured one (12 crystals, whose mean errors reached 10%), and the static one typically 7% (15, many measured at room temperature, whose mean errors reached 21%)."}, "notes": ["Perturbation theory here doesn't take r²SCAN with spin, so the electronic permittivity is HSE06's, on the same structure.", "The indices and the reflectance, at normal incidence, hold well below the gap and above the vibrations, and the polarisability is by Clausius and Mossotti's relation. A single permittivity is a mean over directions, and the single index and the reflectance follow from the mean electronic permittivity. The principal indices are listed lowest first, and the birefringence is their spread.", "Tensors have x along a and y in the plane of a and b, and a Born tensor is that of the atom at its site's listed position, with a row for each direction of the field.", "The listed frequencies are harmonic, at Γ and transverse, with each degenerate set given once, and a negative one is imaginary. Stability away from Γ wasn't calculated.", "The remaining notes are on the crystal's structure and ground state.", "In our tests on five chlorides and bromides, the gap in r²SCAN with a U was up to 1.5 eV too narrow. We have tested no fluoride, whose gap may be several eV too narrow.", "r²SCAN+U can choose the wrong magnetic order, or give one to a crystal that really has none."], "caution": "The crystal's structure or ground state is in some doubt; see the notes after the results.", "structure": {"cell": {"a": 4.819, "b": 5.621, "c": 5.411}, "sites": [["Fe", "4c", 0, 0.1556, 0.25], ["F", "8d", 0.2281, 0.1189, 0.5836]], "relaxed_in": "r²SCAN+U (U = 2.5 eV on Fe)", "starting_structure": "a calculated one from the Alexandria database"}, "values": {"static_permittivity": null, "electronic_permittivity": 2.41, "ionic_permittivity": null, "refractive_index": 1.55, "principal_refractive_indices": [1.545, 1.552, 1.56], "birefringence": 0.015, "reflectance_below_the_gap": 0.047, "electronic_polarisability_Å3_per_formula_unit": 2.8, "static_permittivity_tensor": null, "electronic_permittivity_tensor": [[2.39, 0, 0], [0, 2.41, 0], [0, 0, 2.43]], "born_charges_e": [{"site": "Fe", "mean": 2.34, "tensor": [[2.33, 0, -0.19], [0, 2.32, 0], [-0.2, 0, 2.38]]}, {"site": "F", "mean": -1.17, "tensor": [[-1.16, -0.36, -0.32], [-0.39, -1.16, 0.02], [-0.31, -0.08, -1.19]]}], "infrared_active_frequencies_cm-1": [-319, 125, 154, 178, 180, 278, 280, 312, 343, 394, 418], "permittivity_that_each_adds": null, "other_optical_frequencies_cm-1": [-237, 98, 116, 130, 155, 167, 169, 189, 199, 213, 214, 255, 256, 284, 297, 306, 332, 362, 398, 430, 431, 499], "highest_polar_longitudinal_frequency_cm-1": 525}, "measured": ["Measured on FeF2 (P42/mnm): highest zone-centre phonon 494 cm⁻¹ (Raman).", "Measured on FeF2 (P42/mnm): refractive index 1.518 (at 589 nm, in the basal plane).", "Measured on FeF2 (P42/mnm): refractive index 1.514 (at 589 nm, middle principal value)."], "ground_state": {"method": "r²SCAN+U", "program": "dft", "energy_above_hull_meV_per_atom": 24, "magnetic_order": "antiferromagnetic"}, "notes_on_the_results": {"notes": ["The static permittivity is too unsure to count as a result. A vibration at Γ is imaginary, at 319i cm⁻¹, so in r²SCAN+U the crystal would distort, unless zero-point motion or heat holds it. The ions' response holds only at a minimum. Moving the atoms along the vibration at 319i cm⁻¹ would lower the space group to Pca2_1. From the electrons and the real vibrations alone, the static permittivity would be 7.00 along a, 7.24 along b and 6.23 along c, with a mean of 6.82. That leaves out a polar vibration that came out imaginary or at zero, so a real crystal's value may be far higher for a field along that vibration's dipole.", "The lowest optical vibration's kinetic energy is 98% F, and the highest one's 98% F.", "The structure's symmetry forbids piezoelectricity.", "For comparison, the crystal was relaxed again and calculated wholly in PBEsol, with a U of 3.5 eV on Fe. Its volume there is 0.4% smaller. Its gap on the k-mesh is then 2.56 eV. That gives a mean electronic permittivity of 2.70 and no firm static one, with the lowest vibration at 239i cm⁻¹. That relaxation, and any run in PBEsol with phonons or Berry phases, count in this record's times, but not in its values.", "The remaining notes are on the crystal's structure and ground state.", "The crystal lies 24 meV per atom above another structure of this formula, a measured one (COD 9007536) in space group P4_2/mnm."]}, "run_times": {"this_property": ["r²SCAN+U finite-difference Γ-point phonons with their ground state (12 atoms, 96 k-points, spin-polarised): 9.2 min on 16 vCPUs (Intel Xeon).", "r²SCAN+U single point with Berry-phase polarisation, 10 runs (12 atoms, 180 k-points, spin-polarised): 10 to 64 s each on 16 vCPUs (Intel Xeon), summing to 8.2 min.", "HSE06 single point (12 atoms, 36 k-points, spin-polarised): 76 s on 16 vCPUs (Intel Xeon).", "HSE06 DFPT permittivity and Born charges with their ground state (12 atoms, 36 k-points, spin-polarised): 20 min on 16 vCPUs (Intel Xeon).", "PBEsol+U single point, 5 runs (12 atoms, spin-polarised): from 8 s (36 k-points, light settings) to 29 s (250 k-points) on 4 vCPUs (Intel Xeon), summing to 66 s.", "PBEsol+U search for the lowest filling of the orbitals, 2 runs (12 atoms, 3×3×3 k-mesh, spin-polarised, light settings): 8 to 30 s each on 4 vCPUs (Intel Xeon).", "PBEsol+U relaxation (12 atoms, 72 k-points, spin-polarised, 4 steps): 5 s on 16 vCPUs (AMD EPYC).", "PBEsol+U single point with band energies (12 atoms, 250 k-points, bands at 138 k-points, spin-polarised): 12 s on 16 vCPUs (Intel Xeon).", "PBEsol+U single point with band energies (12 atoms, 250 k-points, bands at 5 k-points, spin-polarised): 51 s on 4 vCPUs (Intel Xeon).", "PBEsol+U DFPT Γ-point phonons, permittivity and Born charges with their ground state (12 atoms, 120 k-points, 288-point k-mesh for the field's response in a reduced basis, 8×8×8 k-mesh for the sum of the electric susceptibility, spin-polarised): 11 min on 16 vCPUs (Intel Xeon).", "Together these used 14 vCPU-hours."]}}